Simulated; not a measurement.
{"formula": "Hg2Cd3SeS4", "space_group": "I-4m2", "property": "barrier to an ion's migration", "of": {"ion": "S", "charge": -2, "mechanism": "interstitial", "path": "the easiest"}, "method": {"name": "r²SCAN+rVV10 in a supercell, on paths from nudged elastic bands in the learned potential PET-MAD", "program": "The DFT code, with UPET 0.3.1 and ASE 3.30 for the paths", "known_error": "For insulators' own interstitials we have compared only four barriers with measurements, and plain r²SCAN was 0.2 to 0.4 eV too low for F in three fluorites, and 0.06 for Ag in AgBr."}, "notes": ["The values leave out spin–orbit coupling."], "caution": "The crystal's structure or ground state is in some doubt; see the notes after the results.", "structure": {"cell": {"a": 4.186, "c": 29.56}, "sites": [["Hg", "4e", 0, 0, 0.1953], ["Cd", "2a", 0, 0, 0], ["Cd", "4e", 0, 0, 0.4029], ["Se", "2c", 0, 0.5, 0.25], ["S", "4f", 0, 0.5, 0.0486], ["S", "4f", 0, 0.5, 0.6455]], "relaxed_in": "r²SCAN+rVV10", "starting_structure": "a calculated one, made by putting other elements into a structure from the Materials Project or the Crystallography Open Database and relaxing it with the learned potential PET-OMat"}, "values": {"barrier_eV": null}, "ground_state": {"method": "r²SCAN+rVV10", "program": "dft", "energy_above_hull_meV_per_atom": 20, "magnetic_order": "none"}, "notes_on_the_results": {"notes": ["No barrier is given, since with the charge of S as a simple ion, the supercell of one of the interstitial's forms has no gap left, so either that isn't its charge or the supercell is too small.", "The search ran in the learned potential PET-MAD, in a supercell of 90 atoms that repeats every 12.6 Å, with the crystal's lattice held. The interstitial is made by adding S²⁻, against a uniform background charge.", "As the potential relaxes it, without DFT, the interstitial can rest in several forms. Form A is at (0.15, 0.50, 0.21), with 1 Se at 2.20 Å and 2 Hg at 2.51 to 2.62 Å (1 atom of Se has moved 1.2 Å). Form B, which is 0.01 eV lower, is a pair of S atoms 2.07 Å apart that share one S2 site. Form C, which is 0.08 eV higher, is at (0.36, 0.38, 0.25), with 1 Se at 2.25 Å and 1 Hg at 2.34 Å. Form D, which is 0.08 eV higher, is a pair of S atoms 2.05 Å apart that share one S2 site. In r²SCAN+rVV10, with the potential's correction for the cell's size, form A is the lowest, and form B is 0.07 eV higher, form D is 0.11 eV higher and form C is 0.15 eV higher.", "Energies are counted from the interstitial's lowest form, and the potential's values, with the same correction for the cell's size, are in brackets. Those values, all of the potential's other figures below and the lengths of the hops come from structures that the potential relaxed and DFT didn't. The interstitial's hops calculated in r²SCAN+rVV10 are one from form A to form A, of 1.24 Å in the ab plane, with its saddle at 0.12 eV (0.16); one from form C to form C, of 1.17 Å along a, at 0.24 eV (0.23); one from form A to form C, of 1.36 Å, at 0.26 eV (0.22).", "The potential's own energies, on structures that it relaxed and DFT didn't, give 0.23 eV. Taken as they stand, DFT's give a path along a, or along a like direction in a separate row at 0.26 eV, which includes −0.01 eV for the cell's size, from structures that the potential relaxed and DFT didn't. That figure fails a check, so it may be far off, and doesn't count as a value.", "In the supercell the potential has 0.16 eV for the saddle that limits its own easiest path, and on the same structures, with no atom moved, a second potential, PET-OMat, has 0.17 eV.", "The remaining notes are on the crystal's structure and ground state.", "In r²SCAN+rVV10, a gap as narrow as this crystal's is often half the real one, or less."]}, "run_times": {"this_property": ["The learned potential PET-MAD, relaxations and nudged elastic bands for an interstitial's hops, then single points of the smaller cell in PET-OMat (91 atoms, at least 7 paths, minima and saddles relaxed again with 181 atoms): 61 min on 16 vCPUs (AMD EPYC).", "The learned potential PET-MAD, finite-difference Hessian to precondition DFT's steps, 7 runs (91 atoms): 86 s to 1.7 min each on 4 vCPUs (AMD EPYC), summing to 11 min.", "r²SCAN+rVV10 single point, 14 runs (91 atoms, 4 k-points, charged cell): 37 to 48 s each on 16 vCPUs (AMD EPYC), summing to 10 min.", "Together these used 20 vCPU-hours."]}}